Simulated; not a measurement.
{"formula": "Sr2ScGaO5", "space_group": "Cmc2_1", "property": "relaxed structure and formation energy", "method": {"name": "r²SCAN", "program": "dft", "known_error": "On oxides and halides in our tests, it missed measured formation enthalpies by 0.07 eV per atom and volumes by 1% on average. Its competing phases and elements may have used any of our builds. Put on one zero, their energies agreed within 0.13 meV per atom in nine of ten, but about one magnetic run in fifty ended in another state."}, "notes": ["A learned potential took the relaxation's first steps, and DFT finished it. No distortion of lower symmetry was looked for, except any that an order of spins or orbitals brings, so the crystal may be unstable against one.", "The hull is built from a list of measured and predicted phases of these elements, in the same method. Most of those were relaxed by a learned potential and then loosely by DFT, which in a few left the potential's cell as it was.", "In our tests the cohesive energies of 22 transition metals missed by 0.4 eV per atom on average, and a compound carries its elements' errors in proportion.", "A label such as Sr1 counts that element's sites, in the structure's order.", "The gap in r²SCAN is typically 20 to 30% too narrow, by our tests."], "structure": {"cell": {"a": 3.283, "b": 14.19, "c": 10.525}, "sites": [["Sr", "4a", 0, 0.1068, 0], ["Sr", "4a", 0, 0.1369, 0.364], ["Sc", "4a", 0, 0.2146, 0.6515], ["Ga", "4a", 0, 0.4498, 0.2341], ["O", "4a", 0, 0.0479, 0.6465], ["O", "4a", 0, 0.2863, 0.0243], ["O", "4a", 0, 0.3194, 0.2836], ["O", "4a", 0, 0.3522, 0.6749], ["O", "4a", 0, 0.496, 0.8897]], "relaxed_in": "r²SCAN", "before_relaxation": {"source": "a calculated one from the Alexandria database", "space_group": "Cmc2_1", "cell": {"a": 3.321, "b": 14.3, "c": 10.72}, "sites": [["Sr", "4a", 0, 0.1044, 0], ["Sr", "4a", 0, 0.1377, 0.3571], ["Sc", "4a", 0, 0.2154, 0.6439], ["Ga", "4a", 0, 0.448, 0.2317], ["O", "4a", 0, 0.048, 0.6433], ["O", "4a", 0, 0.2852, 0.0175], ["O", "4a", 0, 0.3166, 0.2744], ["O", "4a", 0, 0.3523, 0.67], ["O", "4a", 0, 0.4968, 0.8857]]}}, "values": {"formation_energy_eV_per_atom": -3.012, "energy_above_hull_meV_per_atom": 64, "cohesive_energy_eV_per_atom": 5.75, "band_gap_eV": 3.88, "gap_is_direct": true, "least_direct_gap_eV": 3.88, "density_g_per_cm3": 5.01, "volume_Å3_per_atom": 13.62, "magnetic_order": "none", "dimensions_of_bonding": 3, "is_polar": true, "nearest_neighbours_Å": {"Ga–O": 1.81, "Sc–O": 1.97, "Sr–O": 2.51}, "neighbours": {"Sr1": "8 O at 2.53 to 3.00 Å", "Sr2": "8 O (7 at 2.51 to 2.72 and 1 at 3.23 Å) and 1 Sc at 3.22 Å [1 more O at 3.48 Å]", "Sc": "6 O at 1.97 to 2.37 Å [ScO₆ octahedron, uneven bonds, angles 78 to 102°]", "Ga": "4 O (1 at 1.81, 2 at 1.88 and 1 at 1.92 Å) [GaO₄, with angles of 99, 116 and 121°]", "O1": "2 Ga at 1.88 Å (121° apart), 1 Sc at 2.37 Å and 2 Sr at 2.68 and 3.23 Å", "O2": "2 Sc at 2.12 Å (102° apart) and 3 Sr (1 at 2.56 and 2 at 2.59 Å)", "O3": "1 Ga at 1.92 Å, 2 Sc at 2.20 Å and 3 Sr (1 at 2.72 and 2 at 3.00 Å)", "O4": "1 Sc at 1.97 Å and 4 Sr (2 at 2.53 and 2 at 2.58 Å)", "O5": "1 Ga at 1.81 Å and 4 Sr (2 at 2.51 and 2 at 2.55 Å)"}, "shortest_distances_of_other_pairs_Å": {"Sc–Ga": 2.98, "Sr–Sr": 3.28, "Sc–Sc": 3.28, "Ga–Ga": 3.28, "Sr–Ga": 3.34}, "lowest_mixture_of_other_formulas": [{"formula": "SrSc2O4", "space_group": "Pnma", "share_of_atoms": 0.389, "formation_energy_eV_per_atom": -3.647, "structure_is_from": "the Materials Project"}, {"formula": "Sr4Ga2O7", "space_group": "P2_1/c", "share_of_atoms": 0.361, "formation_energy_eV_per_atom": -2.713, "structure_is_by_analogy": true}, {"formula": "Sr2Ga2O5", "space_group": "Pbca", "share_of_atoms": 0.25, "formation_energy_eV_per_atom": -2.596, "structure_is_from": "the Materials Project"}], "energy_above_that_mixture_meV_per_atom": 35}, "notes_on_the_results": {"notes": ["Through its 8 O, Sr1 shares faces with 3 Sr, edges with 3 Sr, 3 Sc and 2 Ga, and corners with 4 Sr, 3 Sc and 2 Ga. Through its 8 O, Sr2 shares faces with 3 Sr and 1 Sc, edges with 3 Sr and 2 Sc, and corners with 4 Sr, 2 Sc and 5 Ga. Through its 6 O, Sc shares a face with 1 Sr, edges with 5 Sr, 2 Sc and 2 Ga, and corners with 5 Sr. Through its 4 O, Ga shares edges with 2 Sr and 2 Sc, and corners with 7 Sr and 2 Ga (Ga–O–Ga 121°).", "The formation energy is relative to fcc Sr (ferromagnetic in r²SCAN, unlike the real metal; the moments lower that metal by about 8 meV per Sr atom), hcp Sc (ferromagnetic in r²SCAN, unlike the real metal; the moments lower that metal by about 40 meV per Sc atom), α-Ga and O₂ molecules.", "The crystal lies 64 meV per atom above another structure of this formula, one from the Materials Project in space group Ima2. That structure has a formation energy of −3.076 eV per atom and 14.2 Å³ per atom, and is listed with 18 atoms in its primitive cell. On its own mesh of k-points, that structure's gap is 3.4 eV in r²SCAN. The Materials Project or the COD lists a sample in that space group.", "No moments survive from a start with parallel spins.", "The band gap is direct, at Γ."]}, "run_times": {"relaxation_and_ground_state": ["The learned potential PET-MAD, first guess at the structure, which DFT may not use (18 atoms): 17 s on 4 vCPUs (AMD EPYC).", "r²SCAN single point, 2 runs (18 atoms): 35 s (81 k-points, spin-polarised) and 39 s (180 k-points) on 4 vCPUs (AMD EPYC).", "r²SCAN relaxation (18 atoms, 81 k-points, 6 steps): 13 s on 16 vCPUs (AMD EPYC).", "r²SCAN single point with band energies (18 atoms, 81 k-points, bands at 69 k-points): 13 s on 16 vCPUs (AMD EPYC).", "r²SCAN single point with band energies (18 atoms, 81 k-points, bands at 4 k-points): 24 s on 4 vCPUs (Intel Xeon).", "Together these used 15 vCPU-minutes."]}}